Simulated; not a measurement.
{"formula": "WPd12", "space_group": "Im-3", "property": "orbital make-up of the electronic states", "method": {"name": "r²SCAN, with Löwdin's projections of the states", "program": "our DFT code", "known_error": "In our tests on 61 crystals, our DFT code and VASP agreed within 0.05 eV on a centre and 1 point on a share nine times in ten, but another choice of orbitals often changes a share by 10 to 60% of itself, and typically moves a centre by 0.1 eV, or by 0.3 for an early metal's d and 0.7 for a metal's p."}, "notes": ["Our DFT code projects the states on free atoms' orbitals, made orthogonal by Löwdin's method, and our own script averages over energy, so counts and shares are approximate.", "A shell's centre is the mean energy of the middle 80% of its filled states, over all its element's atoms, and its marks are the means around their 10% and 90% points. Its count includes its share of the bonds, so a formally empty shell has one too.", "Energies are from the Fermi level, and states are counted down to −12 eV, or −17 for W 5d. A shell may have gaps between its marks, so its centre is a mean and needn't be a level. Weight in a distant band can pull a mark far out, and the centre too.", "Densities of states are of both spins, and are converged to about 5%, except beside narrow peaks and in dips. Those at the Fermi level are averaged over about 0.1 eV, so beside a steep edge they take in its tail.", "The rest of the states lies in shells that aren't named, such as most elements' outer s, or in no orbital, as between the atoms. Most metals' empty p shells aren't projected on, so their neighbours' counts and shares take in part of that weight.", "These states are calculated without spin–orbit coupling, which would split W 5d."], "structure": {"cell": {"a": 7.386}, "sites": [["W", "2a", 0, 0, 0], ["Pd", "24g", 0, 0.1835, 0.3071]], "relaxed_in": "r²SCAN", "starting_structure": "a calculated one from the Open Quantum Materials Database"}, "values": {"filled_shells": {"W 5d": {"electrons_per_atom": 4.5, "centre_eV": -4.01, "lower_mark_eV": -5.3, "upper_mark_eV": -1.1}, "Pd 4d": {"electrons_per_atom": 9.3, "centre_eV": -2.63, "lower_mark_eV": -4.7, "upper_mark_eV": -0.6}}, "states_at_the_fermi_level_per_eV_per_atom": 0.76, "mean_states_per_eV_per_atom_in_ranges_from_the_fermi_level": {"−1.5 to 0 eV": 1.6, "−0.3 to 0 eV": 1.52, "0 to 0.3 eV": 0.6, "0 to 1.5 eV": 0.55}, "shares_at_the_fermi_level_percent": {"Pd 4d": 89, "W 5d": 3, "the rest": 8}, "states_at_the_fermi_level_per_eV_per_atom_of_its_element": {"W 5d": 0.29, "Pd 4d": 0.73}}, "ground_state": {"method": "r²SCAN", "program": "our DFT code", "energy_above_hull_meV_per_atom": 69, "magnetic_order": "none"}, "notes_on_the_results": {"notes": ["Within 1.5 eV of the Fermi level the density of states, per eV and atom and averaged over about 0.1 eV, is highest (1.97) at −0.40 eV. Within 1.5 eV of the Fermi level it is lowest (0.31) at +0.90 eV."]}, "run_times": {"this_property": ["Our DFT code, r²SCAN single point with density of states (13 atoms, 7×7×7 k-mesh, 13×13×13 k-mesh for the density of states): 39 s on 16 vCPUs (Intel Xeon)."]}}